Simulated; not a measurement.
{"title": "Os dissolved in TaB₂", "series": ["Guests in TaB₂, between the sites", "Guests in TaB₂, on the B site", "Guests in TaB₂, on the Ta site", "Os in conducting borides, oxides and phosphides, between the sites", "Os in conducting borides, oxides and phosphides, on a metal's site", "Os in conducting borides, oxides and phosphides, on a non-metal's site"], "method": "Plane-wave PAW DFT in our DFT code, in a neutral periodic cell of the ideal crystal, of fixed size, at 0 K, with no zero-point energy or spin–orbit coupling. The learned potential PET-OMat-S 1.0 proposed starting structures, and gives none of the values. r²SCAN relaxed them with quicker settings: a 2×2×2 k-mesh, a smearing of 0.2 eV, coarser grids, larger cores for a host's late metals, and plane waves that fade out around 390 eV. r²SCAN's energies are single points at those structures, on a 6×6×5 mesh (interpolated from a coarser one) with that cutoff at 570 eV and a search for lower electronic and magnetic states, and are extrapolated from a smearing of 0.1 eV to none. PBEsol, RPBE and optB86b-vdW gave single points on the coarse mesh, with spin only where r²SCAN has moments and with those structures stretched to each one's own lattice, and take r²SCAN's correction for the mesh. Tantalum has 13 valence electrons.", "definitions": "A solution energy is that of putting one guest atom in the crystal, and is positive where that costs energy. The guest comes from hexagonal close-packed Os. A removed host atom joins its own pure element (body-centred cubic Ta; α-rhombohedral B), so energies for different sites aren't for one equilibrium. A relaxation volume is by how much the defect would swell the crystal at a fixed shape (which the bulk modulus also assumes), from the cell's pressure. The strain energy is roughly what that swelling would take off the solution energy, and hasn't been taken off.", "known_errors": "These solution energies haven't been checked against measurements. In tests, a final mesh 1.6 times as dense moved 9 solution energies by 0.03 eV on average (0.9% of their size, and 0.06 eV at most). Cells of twice the size moved 15 solution energies by 0.05 eV on average (1.4% of their size, and 0.19 eV at most). VASP in our DFT code's place moved 9 solution energies by 0.01 eV on average (0.3% of their size, and 0.03 eV at most).", "host": {"name": "TaB₂", "structure": "AlB₂ type", "space_group": "P6/mmm (191)", "r²SCAN lattice constants, Å": [3.09, 3.09, 3.304], "r²SCAN bulk modulus, GPa": 315, "supercell": "192 sites, at least 12.36 Å from their images", "formation energy, eV per atom": {"r²SCAN": -0.68, "PBEsol": -0.71, "RPBE": -0.63, "optB86b-vdW": -0.66}, "r²SCAN mean Bader charges, e": {"Ta": 1.53, "B": -0.77}}, "sites": {"on the Ta site": {"solution energy, eV": {"against pure Ta": {"r²SCAN": 3.3, "PBEsol": 3.43, "RPBE": 3.06, "optB86b-vdW": 3.25}}, "agreement": "r²SCAN, PBEsol, RPBE and optB86b-vdW put it from 3.06 to 3.43 eV, a spread of 11% of r²SCAN's value.", "in r²SCAN": {"guest's nearest atoms' distances, Å": {"B": [2.11, 2.13, 2.28, 2.28, 2.31, 2.31, 2.64, 2.65, 2.68, 2.68], "Ta": [2.72, 2.73]}, "guest's Bader charge, e": -0.13, "guest's Bader volume, Å³": 14.5, "guest's moment, μB": 0.0, "relaxation volume, Å³": 2.1, "those distances in the perfect crystal, Å": {"B": [2.43, 2.43, 2.43, 2.43, 2.43, 2.43, 2.43, 2.43, 2.43, 2.43, 2.43, 2.43], "Ta": [3.09, 3.09, 3.09, 3.09, 3.09, 3.09]}, "guest's distance from the site, Å": 0.54, "largest move of a host atom, Å": 0.09, "strain energy of the fixed cell, eV": 0.0, "atoms around the guest (x y z from it, Å)": "B 0.00 -1.28 1.69; B 0.00 -1.26 -1.72; B -1.54 -0.35 1.65; B 1.54 -0.35 1.65; B -1.53 -0.34 -1.69; B 1.53 -0.34 -1.69; B -1.52 1.44 1.62; B 1.52 1.44 1.62; B -1.51 1.44 -1.68; B 1.52 1.44 -1.68; Ta -1.58 -2.22 -0.02; Ta 1.58 -2.22 -0.03; B 0.00 2.32 1.61; B 0.00 2.32 -1.67; Ta -3.06 0.54 -0.03; Ta 3.06 0.54 -0.02; Ta 0.00 0.57 3.33; Ta 0.00 0.57 -3.39; B 0.00 -3.05 1.64; B 0.00 -3.04 -1.68"}}, "on the B site": {"solution energy, eV": {"against pure B": {"r²SCAN": 3.05, "PBEsol": 3.45, "RPBE": 2.93, "optB86b-vdW": 3.18}}, "agreement": "r²SCAN, PBEsol, RPBE and optB86b-vdW put it from 2.93 to 3.45 eV, a spread of 17% of r²SCAN's value.", "in r²SCAN": {"guest's nearest atoms' distances, Å": {"B": [1.98, 1.98, 1.99]}, "guest's Bader charge, e": -1.47, "guest's Bader volume, Å³": 16.1, "guest's moment, μB": 0.0, "relaxation volume, Å³": 17.0, "those distances in the perfect crystal, Å": {"B": [1.78, 1.78, 1.78]}, "guest's distance from the site, Å": 0.01, "largest move of a host atom, Å": 0.2, "strain energy of the fixed cell, eV": 0.16, "atoms around the guest (x y z from it, Å)": "B -1.72 0.98 0.00; B 1.72 0.98 0.00; B 0.00 -1.99 0.00; Ta 0.00 1.87 1.81; Ta 0.00 1.87 -1.81; Ta 1.62 -0.95 1.81; Ta -1.62 -0.95 1.81; Ta -1.62 -0.95 -1.81; Ta 1.62 -0.95 -1.81; B -1.57 2.70 0.00; B 1.57 2.70 0.00; B -3.13 0.00 0.00; B 3.13 0.00 0.00; B -1.56 -2.72 0.00; B 1.56 -2.72 0.00; B 0.00 -0.01 3.33; B 0.00 -0.01 -3.33"}}, "added, as an interstitial": {"solution energy, eV": {"r²SCAN": 7.08, "PBEsol": 7.43, "RPBE": 6.72, "optB86b-vdW": 7.05}, "agreement": "r²SCAN, PBEsol, RPBE and optB86b-vdW put it from 6.72 to 7.43 eV, a spread of 10% of r²SCAN's value.", "in r²SCAN": {"form": "The guest is on a site of B, 0.05 Å from its centre. Empty or shared site: B (1.7 Å from the guest). An atom of B (2.0 Å from the guest) lies off the sites, 1.55 Å from an atom of B. An atom of B (2.0 Å from the guest) lies off the sites, 1.55 Å from an atom of B.", "guest's nearest atoms' distances, Å": {"B": [1.99, 1.99, 2.04, 2.04]}, "guest's moment, μB": 0.0, "relaxation volume, Å³": 26.7, "atoms around the guest (x y z from it, Å)": "B -1.69 1.05 0.00; B 1.69 1.05 0.00; B 0.00 -1.89 0.77; B 0.00 -1.89 -0.77; Ta 0.00 1.90 -1.82; Ta 0.00 1.90 1.82; Ta -1.64 -0.86 1.89; Ta 1.65 -0.86 1.89; Ta -1.64 -0.86 -1.89; Ta 1.65 -0.86 -1.89; B -1.43 -2.62 0.00; B 1.43 -2.62 0.00; B -3.11 0.05 0.00; B 3.11 0.05 0.00; B 1.57 2.76 0.00; B -1.57 2.76 0.00; B 0.00 0.05 -3.37; B 0.00 0.05 3.37; B -3.03 -1.72 0.00; B 3.03 -1.72 0.00", "strain energy of the fixed cell, eV": 0.4}}}, "notes_on_the_results": {"doubts": ["In r²SCAN this ideal crystal would gain by forming vacancies at any chemical potentials, so a real one probably differs from it, and nothing is given for an equilibrium."]}, "run_times": ["r²SCAN relaxation of the perfect supercell, in our DFT code (192 atoms): 106 s on 16 vCPUs (AMD EPYC).", "r²SCAN single points at the full cutoff, on the fine mesh with a search for lower electronic states, and on the coarse mesh, in our DFT code, 9 runs (192 to 193 atoms): 41 to 59 s each on one H100.", "single points in PBEsol, RPBE, optB86b-vdW, in our DFT code, 4 runs (192 to 193 atoms): 11 to 43 s each on one H100.", "relaxations of a reference crystal or molecule in each functional, in our DFT code, 8 runs (1 to 36 atoms): 11 to 83 s each on 8 vCPUs (AMD EPYC, AMD EPYC 9755).", "a search for single sites' forms with the learned potential PET-OMat-S 1.0, which only proposes structures, 2 runs (192 atoms): 83 to 135 s each on 4 vCPUs (AMD EPYC, Intel Xeon).", "r²SCAN relaxations of one site, in our DFT code, 2 runs (192 atoms): 355 to 388 s each on 8 vCPUs (AMD EPYC 9755).", "a search for forms and paths with the learned potential PET-OMat-S 1.0, which only proposes structures (193 atoms): 2,347 s on 8 vCPUs (Intel Xeon).", "a stretch of the search for the lowest path, which is many r²SCAN relaxations and elastic bands, in our DFT code, 2 runs (193 atoms): 949 to 2,519 s each on one H100.", "a search for forms and paths with the learned potential PET-MAD-S 1.6, which only proposes structures (193 atoms): 7,488 s on 8 vCPUs (Intel Xeon)."]}